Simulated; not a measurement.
{"formula": "CaGe2", "space_group": "P6_3mc", "property": "surface energy and work function", "of": {"face": "(0 0 0 1)", "terminations": ["Ge, with Ge at 1.06 Å and Ca at 2.97 Å beneath it as cut", "Ca, with Ge at 1.91 Å beneath it as cut"]}, "method": {"name": "r²SCAN on a slab", "program": "dft", "known_error": "In our r²SCAN tests, work functions were 0.2 eV too low on average and up to 0.7 (37 faces of 16 crystals), and five elements' mean surface energies within 21% of measurement; compounds' are untested."}, "notes": ["The surface stress is rough: in our test on one face of a metal, it went from 0.8 to 1.9 N/m with the mesh and the thickness.", "The cut breaks 28.9 Ca–Ge (3.13 to 3.17 Å) bonds per nm², for the two new faces together.", "The slab's two sides differ, so its energy and stress are their means, and any pair of numbers is in the order of the terminations.", "The slab is bare and stoichiometric. A learned potential (PET-OMat) chose its cut and starting positions, from which r²SCAN relaxed it, with its middle held. A reconstruction may have been missed, and no other thickness was tried."], "structure": {"cell": {"a": 4.001, "c": 10.151}, "sites": [["Ca", "2b", "1/3", "2/3", 0], ["Ge", "2a", 0, 0, 0.2077], ["Ge", "2b", "1/3", "2/3", 0.3123]], "relaxed_in": "r²SCAN", "starting_structure": "a calculated one from the Materials Project", "slab": {"atoms": 12, "thickness_A": 20.3, "surface_cell": {"a": 4.0, "b": 4.0, "gamma": 120.0}}}, "values": {"mean_surface_energy_J_per_m2": 1.21, "work_function_eV": [4.77, 3.6], "mean_tensile_surface_stress_averaged_over_directions_N_per_m": 0.0, "outer_atoms_move_out_from_slab_middle_A": [{"Ge": -0.11}, {"Ca": 0.0}]}, "ground_state": {"method": "r²SCAN", "program": "dft", "energy_above_hull_meV_per_atom": 0, "magnetic_order": "none"}, "notes_on_the_results": {"notes": ["Another cut of this face gives 1.03 J/m², as the mean of its two sides."]}, "run_times": {"this_property": ["The learned potential PET-OMat, first guess at the structure, which DFT may not use (6 atoms): 9 s on 4 vCPUs (AMD EPYC).", "The learned potential PET-OMat, screening and relaxations of candidate slabs, 3 runs (at most 112 atoms): from 24 s (1 face) to 3.1 min (12 faces) on 16 vCPUs, summing to 4.4 min.", "r²SCAN relaxation in a fixed cell, 5 runs (cell with vacuum): from 11 s (12 atoms, 81 k-points, 4 steps) to 3.4 min (60 atoms, 18 k-points, 7 steps) on 16 vCPUs (AMD EPYC), summing to 7.0 min.", "r²SCAN single point, 6 runs: from 25 s (12 atoms, 784 k-points) to 2.3 min (60 atoms, 42 k-points, cell with vacuum) on 16 vCPUs (AMD EPYC), summing to 7.5 min.", "r²SCAN single point, 4 runs: from 17 s (6 atoms, 1,372 k-points) to 90 s (6 atoms, 1,400 k-points) on 4 vCPUs (AMD EPYC), summing to 3.5 min.", "Together these used 5.3 vCPU-hours.", "These runs were for 5 cuts of its faces together."]}}